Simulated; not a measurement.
{"formula": "Nb3MnFe8", "space_group": "R3m", "property": "magnetic moments under pressure", "method": {"name": "r²SCAN, from cells of slightly less and more volume with the shape and atoms relaxed, at 0 K", "program": "dft", "known_error": "In our tests of r²SCAN on three strongly magnetic metals, the net moment's fall with pressure was within 12% of the measured one in two of them, but three times too small in YFe₂, and in 29 crystals whose d ln m/d ln V was 1 or more, another meta-GGA found no magnetic order in half, and typically differed by a factor of two in the rest."}, "notes": ["The remaining notes are on the crystal's structure and ground state.", "r²SCAN puts the magnetic metals Cr, Fe and Co too low in energy beside many of their compounds, so one that has been made can seem unstable, most of all where that element is among its competing phases.", "r²SCAN can give a metal moments that are too large, or that the real one lacks, and can choose the wrong order."], "values": {"log_moment_slope_with_log_volume": 1.09, "hydrostatic_bulk_modulus_GPa": 169}, "structure": {"cell": {"a": 4.84, "c": 23.775}, "sites": [["Nb", "3a", 0, 0, 0], ["Nb", "3a", 0, 0, 0.1272], ["Nb", "3a", 0, 0, 0.5062], ["Mn", "3a", 0, 0, 0.628], ["Fe", "3a", 0, 0, 0.3151], ["Fe", "3a", 0, 0, 0.8151], ["Fe", "9b", 0.1669, 0.8331, 0.3982], ["Fe", "9b", 0.1671, 0.8329, 0.899]], "relaxed_in": "r²SCAN", "starting_structure": "a calculated one from the Alexandria database"}, "ground_state": {"method": "r²SCAN", "program": "dft", "energy_above_hull_meV_per_atom": 4, "magnetic_order": "ferrimagnetic"}, "notes_on_the_results": {"notes": ["With 2% less and more volume (steps of 0.02 in ln V), and the shape and atoms relaxed, in the same magnetic order, the pressure changes by +3.56 and −3.20 GPa, which is a bulk modulus of 169 GPa. Each 1% of volume changes a by 0.33% and c by 0.33%.", "The integral of the spin density's size, which is 2.28 μB per atom, changes by −2.20% when squeezed and by +2.15% when stretched, so d ln m/d ln V is 1.09. The net moment changes by −0.236 and +0.275 μB per formula unit."]}, "run_times": {"this_property": ["r²SCAN relaxation in a fixed cell, 5 runs (12 atoms, 500 k-points, spin-polarised): from 21 s (2 steps) to 87 s (3 steps) on 16 vCPUs, summing to 3.8 min."]}}